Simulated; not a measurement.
{"formula": "NiP2TeO8", "space_group": "P2_1/m", "property": "orbital make-up of the electronic states", "method": {"name": "r²SCAN+U (U = 2.4 eV on Ni), with Löwdin's projections of the states", "program": "our DFT code", "known_error": "In our tests on eleven compounds of Cr to Ni, VASP's U, which acts on other orbitals than our DFT code's, gave the d states 1 to 9 points more of the valence edge, in one made the lowest empty state another band's, and moved the d states' centre up by up to 0.4 eV and the anion's p down by up to 0.6 in the five where those were compared, while another choice of orbitals often changes a share by 10 to 60% of itself."}, "notes": ["Our DFT code projects the states on free atoms' orbitals, made orthogonal by Löwdin's method, and our own script averages over energy, so counts and shares are approximate.", "A shell's centre is the mean energy of the middle 80% of its filled states, over all its element's atoms, and its marks are the means around their 10% and 90% points. Its count includes its share of the bonds, so a formally empty shell has one too.", "What a shell has below the lowest energy that is counted, as in the 2s bands of N, O and F, is left out, so its count can be short.", "Energies are from the valence-band top, and states are counted down to −12 eV, or −17 for Te 5s. A shell may have gaps between its marks, so its centre is a mean and needn't be a level. Weight in a distant band can pull a mark far out, and the centre too.", "The U lowers the filled states of the shell that it acts on and raises the empty ones, so these figures depend on its size.", "The shares of the highest filled and the lowest empty state are means over any states that are degenerate with them. Those within 0.3 eV can differ, since a flatter band nearby can outweigh that state.", "The rest of the states lies in shells that aren't named, such as most elements' outer s, or in no orbital, as between the atoms. Most metals' empty p shells aren't projected on, so their neighbours' counts and shares take in part of that weight.", "These states are calculated without spin–orbit coupling, which would split Te 5p.", "The remaining notes are on the crystal's structure and ground state.", "In our tests on oxides of divalent Mn or Ni, the gap in r²SCAN with a U was mostly too narrow, by up to 1.8 eV.", "r²SCAN+U can choose the wrong magnetic order, or give one to a crystal that really has none."], "caution": "The crystal's structure or ground state is in some doubt; see the notes after the results.", "structure": {"cell": {"a": 4.78, "b": 6.36, "c": 9.7, "beta": 99.82}, "sites": [["Ni", "2e", 0.155, 0.25, 0.2175], ["P", "2e", 0.7419, 0.25, 0.4068], ["P", "2e", 0.8329, 0.25, 0.8921], ["Te", "2e", 0.2864, 0.25, 0.6808], ["O", "2e", 0.1446, 0.25, 0.8519], ["O", "2e", 0.4232, 0.25, 0.3981], ["O", "2e", 0.8715, 0.25, 0.5628], ["O", "2e", 0.8782, 0.25, 0.0478], ["O", "4f", 0.1449, 0.5661, 0.6731], ["O", "4f", 0.3308, 0.5575, 0.1779]], "relaxed_in": "r²SCAN+U (U = 2.4 eV on Ni)", "starting_structure": "a calculated one from the Materials Project"}, "values": {"filled_shells": {"Ni 3d": {"electrons_per_atom": 8.1, "centre_eV": -2.48, "lower_mark_eV": -4.9, "upper_mark_eV": -0.7}, "P 3p": {"electrons_per_atom": 1.1, "centre_eV": -5.27, "lower_mark_eV": -7.6, "upper_mark_eV": -2.3}, "Te 5s": {"electrons_per_atom": 1.6, "centre_eV": -8.61, "lower_mark_eV": -12.0, "upper_mark_eV": -0.6}, "Te 5p": {"electrons_per_atom": 1.8, "centre_eV": -5.53, "lower_mark_eV": -8.5, "upper_mark_eV": -1.3}, "O 2p": {"electrons_per_atom": 5.0, "centre_eV": -3.15, "lower_mark_eV": -7.0, "upper_mark_eV": -0.6}}, "shares_within_0.3_eV_of_the_valence_band_top_percent": {"O 2p": 81, "Ni 3d": 13, "Te 5s": 3, "Te 5p": 2, "P 3p": 1, "the rest": 2}, "shares_within_0.3_eV_of_the_conduction_band_bottom_percent": {"Ni 3d": 89, "O 2p": 5, "Te 5p": 3, "P 3p": 1, "the rest": 3}, "shares_of_the_highest_filled_state_percent": {"O 2p": 75, "Ni 3d": 13, "Te 5s": 6, "Te 5p": 3, "P 3p": 1, "the rest": 3}, "shares_of_the_lowest_empty_state_percent": {"Ni 3d": 88, "O 2p": 4, "Te 5p": 3, "P 3p": 1, "the rest": 4}}, "ground_state": {"method": "r²SCAN+U", "program": "our DFT code", "energy_above_hull_meV_per_atom": 48, "magnetic_order": "antiferromagnetic"}, "notes_on_the_results": {"notes": ["The remaining notes are on the crystal's structure and ground state.", "The crystal's relaxation moved far from the starting structure."]}, "run_times": {"this_property": ["Our DFT code, r²SCAN+U single point with density of states (48 atoms, 54 k-points, 360-point k-mesh for the density of states, spin-polarised): 8.5 min on 16 vCPUs (AMD EPYC)."]}}